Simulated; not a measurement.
{"formula": "FeAuAl2", "space_group": "P4/mmm", "property": "relaxed structure and formation energy", "method": {"name": "r²SCAN", "program": "our DFT code", "known_error": "On magnetic metals in our tests, it missed measured formation enthalpies by 0.08 eV per atom and volumes by 2% on average. Its competing phases and elements may have used any of our builds. Put on one zero, their energies agreed within 0.13 meV per atom in nine of ten, but about one magnetic run in fifty ended in another state."}, "notes": ["A learned potential took the relaxation's first steps, and DFT finished it. No distortion of lower symmetry was looked for, except any that an order of spins or orbitals brings, so the crystal may be unstable against one.", "The values with spin–orbit coupling rest on a further run, with no atom moved and the spins started along c. All the others leave it out. In our tests on six compounds, our DFT code and VASP differed by 0.01 eV per atom on average in the coupling's effect on the formation energy.", "The hull is built from a list of measured and predicted phases of these elements, in the same method. Most of those were relaxed by a learned potential and then loosely by DFT, which in a few left the potential's cell as it was.", "In our tests the cohesive energies of 22 transition metals missed by 0.4 eV per atom on average, and a compound carries its elements' errors in proportion.", "The states at the Fermi level are averaged over about 0.1 eV.", "The formation energy is relative to ferromagnetic bcc Fe, fcc Au and fcc Al.", "Our list of phases has no other structure of this formula, so none was compared.", "r²SCAN puts the magnetic metals Cr, Fe and Co too low in energy beside many of their compounds, so one that has been made can seem unstable, most of all where that element is among its competing phases. In our tests, the formation energies of CoSb, Co₂P, Zr₂Co, HfCo₂, FeGe, FeSi and Cr₃Si lay about 0.1 to 0.2 eV per atom above measured ones, but those of Pt's alloys with Cr or Fe (CrPt₃, FePt, FePt₃ and Fe₃Pt) lay about as far below.", "r²SCAN can give a metal moments that are too large, or that the real one lacks, and can choose the wrong order."], "values": {"formation_energy_eV_per_atom": -0.296, "energy_above_hull_meV_per_atom": 76, "cohesive_energy_eV_per_atom": 4.11, "band_gap_eV": 0.0, "states_at_fermi_level_per_eV_per_atom": 0.24, "unenhanced_sommerfeld_coefficient_mJ_per_K2_per_mol_of_atoms": 0.56, "density_g_per_cm3": 9.17, "volume_Å3_per_atom": 13.9, "magnetic_order": "antiferromagnetic", "kind_of_order_is_decided_in_this_method": true, "net_moment_μB_per_formula_unit": 0.0, "formation_energy_with_spin_orbit_eV_per_atom": -0.309, "band_gap_with_spin_orbit_eV": 0.0, "states_at_fermi_level_with_spin_orbit_per_eV_per_atom": 0.24, "dimensions_of_bonding": 3, "is_polar": false, "nearest_neighbours_Å": {"Fe–Al": 2.51, "Au–Al": 2.74}, "neighbours": {"Fe": "8 Al at 2.51 Å, 4 Fe at 3.02 Å and 2 Au at 3.04 Å", "Au": "8 Al at 2.74 Å, 4 Au at 3.02 Å and 2 Fe at 3.04 Å", "Al": "4 Fe at 2.51 Å, 5 Al (1 at 2.65 and 4 at 3.02 Å) and 4 Au at 2.74 Å"}, "lowest_mixture_of_other_formulas": [{"formula": "AuAl2", "space_group": "Fm-3m", "share_of_atoms": 0.575, "formation_energy_eV_per_atom": -0.483, "structure_is_from": "the Materials Project"}, {"formula": "Fe3Al", "space_group": "R-3m", "share_of_atoms": 0.333, "formation_energy_eV_per_atom": -0.188, "structure_is_from": "our own calculations"}, {"formula": "Au7Al4", "space_group": "P2_1/m", "share_of_atoms": 0.092, "formation_energy_eV_per_atom": -0.349, "structure_is_from": "our own calculations"}], "energy_above_that_mixture_meV_per_atom": 76}, "structure": {"cell": {"a": 3.022, "c": 6.088}, "sites": [["Fe", "1a", 0, 0, 0], ["Au", "1b", 0, 0, 0.5], ["Al", "2h", 0.5, 0.5, 0.2173]], "relaxed_in": "r²SCAN", "before_relaxation": {"source": "a calculated one from the Alexandria database", "space_group": "P4/mmm", "cell": {"a": 2.959, "c": 6.395}, "sites": [["Fe", "1a", 0, 0, 0], ["Au", "1b", 0, 0, 0.5], ["Al", "2h", 0.5, 0.5, 0.2095]]}}, "run_times": {"relaxation_and_ground_state": ["The learned potential PET-OMat, first guess at the structure, which DFT may not use (4 atoms): 7 s on 4 vCPUs (Intel Xeon).", "Our DFT code, r²SCAN single point, 16 runs: from 4 s (4 atoms, 784 k-points, light settings) to 17 s (8 atoms, 384 k-points, spin-polarised, light settings) on 4 vCPUs, summing to 2.7 min.", "Our DFT code, r²SCAN single point, 2 runs (16 atoms, spin-polarised, light settings): 13 s (250 k-points) and 16 s (256 k-points) on 16 vCPUs (AMD EPYC).", "Our DFT code, r²SCAN relaxation, 3 runs (4 atoms, spin-polarised): from 12 s (648 k-points, 6 steps) to 17 s (648 k-points, 5 steps) on 4 vCPUs, summing to 46 s.", "Our DFT code, r²SCAN relaxation, 6 runs (spin-polarised): from 10 s (8 atoms, 384 k-points, 6 steps) to 20 s (4 atoms, 3,872 k-points, 5 steps) on 16 vCPUs (AMD EPYC), summing to 89 s.", "Our DFT code, r²SCAN single point, 4 runs (4 atoms, spin-polarised, light settings): from 14 s (726 k-points) to 17 s (800 k-points) on 4 vCPUs (AMD EPYC), summing to 61 s.", "Our DFT code, r²SCAN single point with band energies (8 atoms, 768 k-points, bands at 193 k-points, spin-polarised): 10 s on 16 vCPUs (AMD EPYC).", "Our DFT code, r²SCAN single point with density of states (8 atoms, 245 k-points, 1,960-point k-mesh for the density of states, spin-polarised): 8 s on 16 vCPUs (AMD EPYC).", "Our DFT code, r²SCAN+SOC single point with density of states (8 atoms, 245 k-points, 1,960-point k-mesh for the density of states): 18 s on 16 vCPUs (AMD EPYC).", "Together these used 59 vCPU-minutes."]}}